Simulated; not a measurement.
{"material": "Pd(001) on BaWO₄(001) (scheelite structure)", "family": "metal films on oxides and halides", "design": {"metal": "Pd(001)", "substrate": "BaWO4(001)"}, "interface": "Pd(001) on BaWO₄(001) (scheelite structure)", "metal_structure": "fcc", "model": "A clean film on a clean face, at 0 K. It is strained to a common cell with at least six of its atoms to a layer, and never to a smaller one or a multiple of that, even where the two lattices match, so it usually meets the face at many different sites. The work of adhesion is the work to part them, or twice the metal's surface energy if that is less. The contact angle follows from it by the Young–Dupré equation.", "method": "r²SCAN+rVV10 with PAW at 450 eV, in the DFT code. The learned potential PET-MAD searched for the face's reconstruction and the film's placing, and DFT relaxed the lowest that it found, with the ceramic's lower half held and the film's outer layers rigid. There is no dipole correction. Each material's crystal and surface energy, and an insulator's band edges, were calculated once beforehand, and aren't among this design's timed runs.", "check_against_measurements": {"summary": "The work of adhesion was compared with published wetting, mostly read at second hand (Harding 1970, Ogino 1973, Li 1992, Gladkikh 2015, and others). Nearly all is of liquid drops, whose works were divided by 0.78, the median ratio of the liquids' measured tensions to the calculated surface energies. On 46 pairs, changes were 0.73 J/m² off, against 0.84 for predicting none, but changes of substrate alone were no better than predicting none, and Fe, Co and Ni on silica came out about 1 J/m² too low. So the least change is supported only for a change of metal. A single contact angle, fitted to all pairs, does better, at 0.60. Pairs that reacted in the laboratory were left out, though some are allowed here, such as Ti on MgO. The angle was not scored, and the height and the barrier are unchecked. Three pairs that were found later, on Y₂O₃ and BaTiO₃, were missed by 0.4 to 0.6 J/m², and leave those figures nearly as they are. Only 16 of the listed crystals were compared, so the rest are unchecked, as are films of Sb, Bi and compounds.", "properties": {"work of adhesion": {"bar": "missed, with an error in a change of 0.73 J/m² where at most 0.45 was allowed, and 73% of signs right where 80% were needed", "least_change_taken_as_resolved": "0.8 J/m²"}}, "failed": {"a work of adhesion's change between two substrates": "an error in a change of 0.68 J/m², against a bar of 0.45 and 0.60 for predicting no change"}}, "known_limit": "The work to part is the strained film's, while the metal's surface energy is the unstrained one. The contact angle, the cap on the work of adhesion and any interface energy therefore mix the two, and may be biased where the strain changes the film's area by over 5%, as it does in this cell. The size of that bias wasn't calculated.", "warnings": ["There is no Hubbard U, and no spin unless the metal is a magnet, so electrons that pass to the oxide's cations are poorly described."], "caution": "Some of these results are doubtful; see the notes after them.", "work_of_adhesion_J_per_m2": 0.79, "work_to_part_J_per_m2": 0.79, "work_to_part_before_sides_relax_J_per_m2": 0.87, "work_to_part_by_PET_MAD_J_per_m2": 0.45, "given_back_as_sides_relax_J_per_m2": {"film": 0.04, "ceramic": 0.04}, "contact_angle_degrees": 129, "metal_surface_energy_J_per_m2": 2.1, "ceramic_surface_energy_mean_of_both_faces_J_per_m2": 0.58, "first_layer_above_highest_ceramic_atom_angstrom": 2.11, "first_layer_to_nearest_ceramic_atom": {"Pd–O": {"least_angstrom": 2.19, "mean_angstrom": 2.81, "film_atoms": 9, "film_atoms_near_the_least": 4, "near_means_within_angstrom": 0.35}, "Pd–Ba": {"least_angstrom": 3.01, "mean_angstrom": 3.85, "film_atoms": 9, "film_atoms_near_the_least": 1, "near_means_within_angstrom": 0.35}, "Pd–W": {"least_angstrom": 3.43, "mean_angstrom": 3.93, "film_atoms": 9, "film_atoms_near_the_least": 6, "near_means_within_angstrom": 0.35}}, "in_the_top_angstrom_of_a_cell_of_the_bare_face": "2 O and 1 Ba", "area_angstrom2": 63.1, "film_principal_strains": [-0.0382, -0.0382], "angle_as_laid_between_film_shortest_in_plane_bond_and_face_shortest_repeat_degrees": 45.0, "k_mesh": [3, 3, 1], "electron_barrier_with_HSE06_edges_eV": 2.54, "ceramic_HSE06_gap_on_its_mesh_eV": 6.33, "barrier_range_over_the_middle_atoms_eV": 0.12, "barrier_definition": "The bulk's HSE06 conduction edge, lined up on the electrostatic potential at the slab's middle atoms, less the slab's r²SCAN+rVV10 Fermi level. The range is the span of those atoms' line-ups. That span is between single sites of a thin, relaxed slab, and isn't the mean's error. In 173 test designs the innermost atoms alone moved the mean by at most about 0.25 eV.", "bulk_HSE06_and_r2SCAN_edges_seconds_on_16_CPUs": 168, "crystals": ["BaWO₄ is indexed in I41/a, with a = 5.615 Å, c = 12.570 Å, as DFT relaxed it. It started from the Materials Project's entry mp-19048, which PET-MAD relaxed first."], "structure_relaxed_by_PET_MAD": {"cell_angstrom": [[5.615, 5.615, 0.0], [-5.615, 5.615, 0.0], [0.0, 0.0, 30.705]], "elements": ["O", "O", "O", "O", "Ba", "Ba", "W", "W", "O", "O", "O", "O", "O", "O", "O", "O", "Ba", "Ba", "W", "W", "O", "O", "O", "O", "O", "O", "O", "O", "Ba", "Ba", "W", "W", "O", "O", "O", "O", "O", "O", "O", "O", "Ba", "Ba", "W", "W", "O", "O", "O", "O", "Pd", "Pd", "Pd", "Pd", "Pd", "Pd", "Pd", "Pd", "Pd", "Pd", "Pd", "Pd", "Pd", "Pd", "Pd", "Pd", "Pd", "Pd", "Pd", "Pd", "Pd", "Pd", "Pd", "Pd", "Pd", "Pd", "Pd", "Pd", "Pd", "Pd", "Pd", "Pd", "Pd", "Pd", "Pd", "Pd"], "positions_angstrom": [[-0.798, 7.224, 5.5], [-0.798, 1.609, 5.5], [0.796, 4.017, 5.501], [0.796, 9.631, 5.501], [-2.804, 5.615, 6.404], [2.811, 5.615, 6.404], [0.002, 2.81, 6.517], [0.002, 8.425, 6.517], [-1.294, 9.251, 7.463], [-1.294, 3.636, 7.463], [1.304, 1.982, 7.453], [1.304, 7.596, 7.453], [-1.289, 6.356, 8.534], [4.326, 6.356, 8.534], [1.295, 4.875, 8.536], [-4.32, 4.875, 8.536], [-2.807, 8.421, 9.549], [2.808, 8.421, 9.549], [-5.613, 5.614, 9.524], [0.001, 5.614, 9.524], [0.719, 1.291, 10.527], [0.719, 6.906, 10.527], [-0.719, 9.938, 10.527], [-0.719, 4.324, 10.527], [2.136, 4.344, 11.792], [-3.547, 4.32, 11.768], [-2.124, 6.889, 11.793], [3.56, 6.911, 11.768], [0.052, 2.816, 12.678], [-0.042, 8.421, 12.68], [-2.832, 5.592, 12.784], [2.844, 5.641, 12.784], [-4.101, 6.345, 13.79], [1.534, 6.372, 13.767], [4.106, 4.885, 13.799], [-1.529, 4.86, 13.774], [1.464, 3.482, 14.988], [1.498, 9.224, 14.778], [-1.454, 7.745, 14.976], [-1.494, 2.01, 14.758], [-5.606, 5.624, 15.972], [0.009, 5.619, 15.89], [2.819, 2.811, 15.94], [-2.798, 2.81, 15.682], [3.471, 4.132, 16.953], [-2.045, 4.044, 16.728], [-3.433, 7.103, 16.958], [2.084, 7.179, 16.726], [-1.827, 14.979, 18.87], [-0.93, 12.256, 19.129], [-4.608, 15.867, 19.131], [-3.741, 13.119, 18.87], [-2.82, 10.408, 19.06], [-6.432, 13.966, 19.114], [0.024, 16.856, 18.957], [0.889, 14.162, 19.117], [-2.72, 17.715, 19.061], [-2.776, 15.958, 21.19], [-0.915, 14.099, 21.188], [0.962, 12.211, 21.156], [-4.613, 14.042, 21.188], [-2.751, 12.182, 21.189], [-0.886, 10.305, 21.156], [-6.529, 12.205, 21.226], [-4.612, 10.321, 21.228], [-2.769, 8.45, 21.136], [-2.766, 14.068, 23.259], [-0.894, 12.196, 23.259], [-4.637, 15.94, 23.259], [-4.637, 12.196, 23.259], [-2.766, 10.325, 23.259], [-6.509, 14.068, 23.259], [-0.894, 15.94, 23.259], [0.978, 14.068, 23.259], [-2.766, 17.811, 23.259], [-2.766, 15.94, 25.205], [-0.894, 14.068, 25.205], [0.978, 12.196, 25.205], [-4.637, 14.068, 25.205], [-2.766, 12.196, 25.205], [-0.894, 10.325, 25.205], [-6.509, 12.196, 25.205], [-4.637, 10.325, 25.205], [-2.766, 8.453, 25.205]]}, "structure_relaxed_by_DFT": {"cell_angstrom": [[5.615, 5.615, 0.0], [-5.615, 5.615, 0.0], [0.0, 0.0, 30.705]], "elements": ["O", "O", "O", "O", "Ba", "Ba", "W", "W", "O", "O", "O", "O", "O", "O", "O", "O", "Ba", "Ba", "W", "W", "O", "O", "O", "O", "O", "O", "O", "O", "Ba", "Ba", "W", "W", "O", "O", "O", "O", "O", "O", "O", "O", "Ba", "Ba", "W", "W", "O", "O", "O", "O", "Pd", "Pd", "Pd", "Pd", "Pd", "Pd", "Pd", "Pd", "Pd", "Pd", "Pd", "Pd", "Pd", "Pd", "Pd", "Pd", "Pd", "Pd", "Pd", "Pd", "Pd", "Pd", "Pd", "Pd", "Pd", "Pd", "Pd", "Pd", "Pd", "Pd", "Pd", "Pd", "Pd", "Pd", "Pd", "Pd"], "positions_angstrom": [[-0.798, 7.224, 5.5], [-0.798, 1.609, 5.5], [0.796, 4.017, 5.501], [0.796, 9.631, 5.501], [-2.804, 5.615, 6.404], [2.811, 5.615, 6.404], [0.002, 2.81, 6.517], [0.002, 8.425, 6.517], [-1.294, 9.251, 7.463], [-1.294, 3.636, 7.463], [1.304, 1.982, 7.453], [1.304, 7.596, 7.453], [-1.289, 6.356, 8.534], [4.326, 6.356, 8.534], [1.295, 4.875, 8.536], [-4.32, 4.875, 8.536], [-2.807, 8.421, 9.549], [2.808, 8.421, 9.549], [-5.613, 5.614, 9.524], [0.001, 5.614, 9.524], [0.719, 1.291, 10.527], [0.719, 6.906, 10.527], [-0.719, 9.938, 10.527], [-0.719, 4.324, 10.527], [2.128, 4.347, 11.754], [-3.548, 4.329, 11.73], [-2.12, 6.885, 11.75], [3.556, 6.904, 11.729], [0.046, 2.812, 12.683], [-0.035, 8.422, 12.682], [-2.828, 5.596, 12.756], [2.84, 5.637, 12.757], [-4.095, 6.348, 13.765], [1.536, 6.374, 13.739], [4.112, 4.891, 13.764], [-1.52, 4.864, 13.736], [1.486, 3.525, 14.891], [1.512, 9.228, 14.726], [-1.465, 7.72, 14.894], [-1.493, 2.013, 14.732], [-5.6, 5.625, 15.983], [0.009, 5.622, 15.882], [2.82, 2.821, 15.855], [-2.798, 2.815, 15.654], [3.498, 4.13, 16.861], [-2.045, 4.07, 16.671], [-3.471, 7.135, 16.872], [2.062, 7.18, 16.673], [-1.815, 14.968, 18.82], [-0.936, 12.235, 19.086], [-4.617, 15.88, 19.087], [-3.752, 13.134, 18.823], [-2.838, 10.394, 18.998], [-6.431, 13.966, 19.05], [0.024, 16.859, 18.894], [0.877, 14.148, 19.048], [-2.714, 17.718, 18.999], [-2.776, 15.942, 21.132], [-0.913, 14.083, 21.132], [0.97, 12.199, 21.083], [-4.632, 14.042, 21.134], [-2.768, 12.183, 21.132], [-0.906, 10.304, 21.083], [-6.534, 12.194, 21.154], [-4.622, 10.314, 21.152], [-2.775, 8.443, 21.058], [-2.772, 14.062, 23.175], [-0.9, 12.19, 23.175], [-4.644, 15.933, 23.175], [-4.644, 12.19, 23.175], [-2.772, 10.318, 23.175], [-6.515, 14.062, 23.175], [-0.9, 15.933, 23.175], [0.971, 14.062, 23.175], [-2.772, 17.805, 23.175], [-2.772, 15.933, 25.121], [-0.9, 14.062, 25.121], [0.971, 12.19, 25.121], [-4.644, 14.062, 25.121], [-2.772, 12.19, 25.121], [-0.9, 10.318, 25.121], [-6.515, 12.19, 25.121], [-4.644, 10.318, 25.121], [-2.772, 8.447, 25.121]]}, "notes_on_the_results": {"warnings": ["The first layer's atoms have moved sideways against one another by 0.6 Å in rms, so that layer has turned or rearranged under the rest of the film, and the results are for that structure. In PET-MAD this placing takes 0.45 J/m² to part, against a median of 0.45 for all 16."]}, "run_times": ["search of a film's placings with PET-MAD (84 atoms): 132 s on 16 vCPUs (AMD EPYC).", "r²SCAN+rVV10 relaxation of a slab, 5 runs (36 to 84 atoms): 32 to 163 s each on 16 vCPUs (AMD EPYC).", "r²SCAN+rVV10 levels of a slab (84 atoms): 49 s on 16 vCPUs (AMD EPYC)."]}